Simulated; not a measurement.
{"step": "Ta(NH3)Cl4* → Ta(NH2)Cl4* + H*", "face": "ε-TaN(10-11)", "about": "Part of a network of reactions for the thermal atomic layer deposition of TaN on itself. The slab was cut from the crystal at rev-vdW-DF2's lattice (a = 5.210, c = 2.913 Å), and is 9.2 Å thick, with its lowest 58% of atoms held and N outermost. In rev-vdW-DF2 it had the lowest surface energy of 12 endings with the film's own formula, of 4 low-index faces that aren't polar, each in its smallest cell. In rev-vdW-DF2's tests of this slab with Cl, CO and an adatom, a finer k-mesh than the energies' moved an energy of adsorption by up to 0.02 eV (0.7%), a wider cell (where the site was the same) by 0.006 eV (0.3%), and more held layers by 0.03 eV (1.1%), where the percentages are of those energies' mean size. Vibrations are taken on a rigid slab, so by the reduced mass the stretch of a bond to one of its N, other than H's, can be a quarter or more too low. The film is taken to be this form of the crystal, though it may grow in another, or be amorphous.", "method": "Plane-wave PAW DFT in our DFT code. rev-vdW-DF2 made the structures and vibrations, from starts that learned potentials proposed, and r²SCAN+rVV10, optB88-vdW and RPBE are single points on those structures. optB88-vdW is close kin to rev-vdW-DF2, so their agreement shows little, and RPBE has no dispersion, so it binds large fragments too weakly. A star marks what is adsorbed. Each fragment is alone in its cell on a clean face, where a film that grows is crowded and rough. Energies are electronic, with no zero-point energy unless they say so. The slab is Ta48N48, with its lowest 56 atoms held, in a cell of 1.12 nm² by 27.5 Å, with a dipole correction. Its k-mesh is 2×2 shifted for structures and 3×3 shifted for energies, which are extrapolated from a Gaussian smearing of 0.2 eV. Each energy had a search for lower electronic states. rev-vdW-DF2's also tested for a magnet, and the other methods have spin only where it found one. Wavenumbers are with the slab held still, so by the reduced mass the stretch of a bond to one of its atoms is too low, by up to about half where that atom is much the lighter. Reactants and products are each at their lowest found, and apart, from runs that aren't among those timed here. Atoms count as bonded within 1.22 times the sum of their covalent radii plus 0.1 Å, and hollows of different stacking aren't told apart.", "search": "The learned potential PET-MAD began 18 scans and 40 guesses with the bonds half made, and refined the lowest, which it also tried at 24 other places. Another learned potential climbed from 32 copies of the lowest tops. DFT tried 3 of the lowest paths, and a lower one may exist. Moves between sites and conformers are taken to be faster than the step. One calculator jumped between all these structures, which is the likely cause of any warning on its trajectory's energy.", "known_errors": ["Against 15 barriers of small molecules on Ru, Rh, Ir and NiAl, derived from measurements (three are those of functionals that match molecular beams, one of them RPBE), the mean absolute error was 0.41 eV (46% of the mean size) in rev-vdW-DF2, 0.50 (55%) in r²SCAN+rVV10, 0.35 (39%) in optB88-vdW and 0.16 (18%) in RPBE. On average rev-vdW-DF2 put the 7 from the gas 0.56 eV (77%) too low, the 5 splittings on the surface 0.29 eV (31%) too low and the 3 recombinations 0.28 eV (22%) too high. In rev-vdW-DF2, 29 differences between them of over 0.2 eV (0.87 on average) were 58% off, and 86% had the right sign. So rev-vdW-DF2 missed our pass mark (0.2 eV and 25%, with differences under 50% off and 85% right in sign). RPBE met it. Trends between faces are barely tested. No measured case had a halogen, a precursor or a large ligand, or was on Mo or a silicide.", "In all 26 whole reactions that were checked against tabulated enthalpies (of metal halides, carbonyls and RuO₄), all four methods put the way from the gaseous precursor to the film too far uphill, by a mean 1.6 to 1.9 eV a molecule (47% to 57% of the mean size). Their spread doesn't show this error, and how it's shared among the steps is unknown.", "A random 162 steps were searched again on PET-MAD alone, about three times as hard and from another seed. In rev-vdW-DF2 its top was over 0.1 eV lower (about 14% of a typical barrier) in 24, and that much higher in 11. Only 10 of the lower ones were converged saddles that lead to the products, and those were at most 0.5 eV lower.", "As a test of the program alone, VASP made r²SCAN+rVV10 single points on the same structures for 1099 steps of smaller fragments without spin. Its barriers differed from our DFT code's by a mean 0.004 eV (0.6% of their mean size), and by at most 0.03."], "outcome": "The top is a saddle that was converged on DFT's forces, with a negative curvature along its mode. DFT relaxations from its two sides gave the structures before and after it. Those could stop at 0.05 eV/Å, so either may be a shelf and no true minimum.", "top_above_the_reactants_eV": {"rev-vdW-DF2": 1.13, "r²SCAN+rVV10": 1.19, "optB88-vdW": 1.14, "RPBE": 1.26, "range": "0.13 eV, 11% of their mean size (0.06 eV without RPBE)"}, "reaction_energy_eV": {"rev-vdW-DF2": -1.06, "r²SCAN+rVV10": -1.14, "optB88-vdW": -1.0, "RPBE": -0.6, "range": "0.54 eV, 57% of their mean size (0.14 eV without RPBE)", "signs": "agree"}, "rates": {"about": "By transition-state theory, at kT/h over the highest in free energy of the top and the two sides, with no tunnelling, diffusion or count of equivalent paths. Where two fragments meet, a constant is per site, and is to be multiplied by both coverages. The adsorbate's atoms vibrate harmonically on a rigid slab, with imaginary modes and those under 50 cm⁻¹ raised to that, which understates the entropy of what is loosely bound.", "°C": [200, 300, 400], "forward": {"rev-vdW-DF2_zero_point_change_to_the_top_eV": -0.23, "rev-vdW-DF2_prefactor_over_the_top_at_300_°C_per_s": "3.8e+12", "log10_rate_constant_per_s": {"rev-vdW-DF2": [2.9, 4.6, 5.9], "r²SCAN+rVV10": [2.2, 4.1, 5.4], "optB88-vdW": [2.9, 4.6, 5.8], "RPBE": [1.6, 3.5, 4.9], "range": [1.3, 1.1, 1.0], "range_without_RPBE": [0.7, 0.5, 0.5]}}, "backward": {"rev-vdW-DF2_zero_point_change_to_the_top_eV": -0.1, "rev-vdW-DF2_prefactor_over_the_top_at_300_°C_per_s": "5.8e+13", "log10_rate_constant_per_s": {"rev-vdW-DF2": [-8.7, -4.7, -1.8], "r²SCAN+rVV10": [-10.2, -6.0, -2.9], "optB88-vdW": [-8.1, -4.2, -1.4], "RPBE": [-5.1, -1.7, 0.7], "range": [5.1, 4.3, 3.6], "range_without_RPBE": [2.1, 1.8, 1.5]}}}, "in_rev-vdW-DF2": {"apart": {"Ta(NH3)Cl4*": "Ta to 1 N and 4 Ta; Cl to 1 Ta (×3)", "Ta(NH2)Cl4*": "Ta to 2 N and 3 Ta; Cl to 1 Ta (×3); N to 2 Ta", "H*": "H to 2 Ta"}, "along_the_path": {"before": {"eV_against_the_top_on_the_structures_mesh": -1.08, "parting_N6–H8_Å": 1.03, "bonded": "Ta to 1 N and 2 Ta; Cl to 1 Ta; Cl to 2 Ta"}, "top": {"eV_against_the_top_on_the_structures_mesh": 0.0, "parting_N6–H8_Å": 1.49, "bonded": "Ta to 1 N and 2 Ta; Cl to 1 Ta (×2); Cl to 2 Ta"}, "after": {"eV_against_the_top_on_the_structures_mesh": -1.26, "parting_N6–H8_Å": 2.8, "bonded": "Ta to 1 N and 2 Ta; Cl to 1 Ta (×2); Cl to 2 Ta; H to 2 Ta"}}, "at_the_top": {"bonds_to_the_slab_Å": {"Ta1–N(s)": [2.08], "Ta1–Ta(s)": [2.9, 3.35], "Cl3–Ta(s)": [2.73], "Cl4–Ta(s)": [2.48], "Cl5–Ta(s)": [2.48, 3.03]}, "own_bonds_Å": {"Ta1–Cl2": 2.4, "Ta1–Cl3": 2.51, "Ta1–Cl4": 2.57, "Ta1–Cl5": 2.69, "Ta1–N6": 2.11, "N6–H7": 1.03, "N6–H9": 1.03}, "bader_charge_e": -0.88, "bader_charges_e": {"Ta1": 2.03, "Cl2": -0.59, "Cl3": -0.61, "Cl4": -0.61, "Cl5": -0.64, "N6": -1.06, "H7": 0.37, "H8": -0.14, "H9": 0.35}, "work_function_eV": {"clean": 4.28, "with_it": 5.04}, "d_band_centre_of_the_bonded_atoms_when_clean_eV": 0.92, "largest_move_of_a_slab_atom_Å": 0.11, "wavenumbers_cm-1": "1349i 54 62 79 87 99 108 124 153 167 180 192 208 252 271 282 301 316 460 500 689 779 962 1016 1503 3316 3412", "structure_Å": "Ta1 0.00 0.00 1.58; Cl2 -0.42 0.36 3.91; Cl3 1.59 1.94 1.79; Cl4 -1.63 -1.95 1.95; Cl5 -2.15 1.62 1.49; N6 1.83 -0.90 2.13; H7 2.34 -0.46 2.91; H8 2.68 -1.02 0.92; H9 1.76 -1.90 2.34; Ta(s) 0.02 0.25 -1.31; Ta(s) -1.29 -2.30 -0.48; N(s) 0.46 -1.33 0.05; Ta(s) 1.92 2.81 -0.78; Ta(s) -3.49 0.22 -0.84; Ta(s) -1.25 2.81 -0.50"}}, "doubts": ["Some of these results are doubtful; see the notes after them."], "notes_on_the_results": {"doubts": ["Ta(NH2)Cl4* is 0.27 eV higher in rev-vdW-DF2 in the lowest pose found with no bond past the usual limit."]}, "run_times": ["a search for a fragment's poses with the learned potential PET-MAD (105 atoms): 951 s on 16 vCPUs (Intel Xeon).", "a search for a step's saddles with the learned potential PET-MAD (105 atoms): 1,574 s on 16 vCPUs (AMD EPYC).", "rev-vdW-DF2 search for a saddle and its ends in our DFT code, with the learned potential PET-MAD choosing the steps, 2 runs (105 atoms): 1,018 to 1,968 s each on 16 vCPUs (AMD EPYC, Intel Xeon).", "rev-vdW-DF2 relaxation of a slab in our DFT code (96 atoms): 72 s on 16 vCPUs (AMD EPYC).", "rev-vdW-DF2 single point on a slab in our DFT code, with a search for lower electronic states, 3 runs (96 to 105 atoms): 88 to 674 s each on 16 vCPUs (AMD EPYC, Intel Xeon).", "r²SCAN+rVV10 single point on a slab in our DFT code, with a search for lower electronic states, 2 runs (96 to 105 atoms): 280 to 323 s each on 16 vCPUs (AMD EPYC).", "optB88-vdW single point on a slab in our DFT code, with a search for lower electronic states, 2 runs (96 to 105 atoms): 104 to 127 s each on 16 vCPUs (AMD EPYC, Intel Xeon).", "RPBE single point on a slab in our DFT code, with a search for lower electronic states, 2 runs (96 to 105 atoms): 103 to 117 s each on 16 vCPUs (Intel Xeon).", "searches for saddles and their ends with a learned potential, and not DFT (105 atoms): 39 s on one shared H100.", "rev-vdW-DF2 force constants of an adsorbate by finite differences in our DFT code, 2 runs (105 atoms): 699 to 822 s each on 16 vCPUs (AMD EPYC, Intel Xeon)."]}